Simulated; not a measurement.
{"formula": "MgTa4Se8", "space_group": "P6_3/mmc", "property": "electric field gradients and quadrupole couplings", "method": {"name": "r²SCAN", "program": "dft", "known_error": "In our tests on 74 crystals, 83 quadrupole couplings of various elements lay typically 10% from the measured ones, and within 25% four times in five, though small ones can be far off."}, "notes": ["The gradients are for atoms at rest. Vzz is the tensor's principal value of largest size. A coupling is the size of eQVzz/h, for the isotope's tabulated quadrupole moment Q (Stone, IAEA, INDC(NDS)-0833, 2021). A site's number counts its element's sites in the structure's order.", "Spin–orbit coupling is left out, which can move the gradients at and beside Ta. In our tests it moved some heavy elements' by next to nothing, and Bi's in Bi₂Se₃ by over half."], "structure": {"cell": {"a": 6.961, "c": 13.455}, "sites": [["Mg", "2a", 0, 0, 0], ["Ta", "2b", 0, 0, 0.25], ["Ta", "6h", 0.4874, 0.9748, 0.25], ["Se", "4f", "1/3", "2/3", 0.1192], ["Se", "12k", 0.1698, 0.3396, 0.6293]], "relaxed_in": "r²SCAN", "starting_structure": "a guess, made by putting other elements into another crystal's structure, and relaxing or resizing it with learned potentials"}, "values": {"sites": {"Mg": {"Vzz_1e21_V_per_m2": -0.68, "asymmetry": 0.0, "Vzz_axis": "along c", "isotope": "25Mg", "quadrupole_coupling_size_MHz": 3.27, "highest_NQR_line_MHz": 0.981}, "Ta1": {"Vzz_1e21_V_per_m2": -9.99, "asymmetry": 0.0, "isotope": "181Ta", "quadrupole_coupling_size_MHz": 766, "highest_NQR_line_MHz": 164}, "Ta2": {"Vzz_1e21_V_per_m2": -11.2, "asymmetry": 0.78, "isotope": "181Ta", "quadrupole_coupling_size_MHz": 855, "highest_NQR_line_MHz": 171}, "Se1": {"Vzz_1e21_V_per_m2": 0.5, "asymmetry": 0.0}, "Se2": {"Vzz_1e21_V_per_m2": -5.86, "asymmetry": 0.47}}}, "ground_state": {"method": "r²SCAN", "program": "dft", "energy_above_hull_meV_per_atom": 0, "magnetic_order": "none"}, "notes_on_the_results": {"notes": ["At Ta1, Ta2, Se1 and Se2, a coarser mesh of k-points may change the gradient by up to a quarter, or by 0.04 × 10²¹ V/m² where it is small."]}, "run_times": {"this_property": ["r²SCAN single point with electric field gradients (26 atoms, 256 k-points): 68 s on 16 vCPUs (Intel Xeon).", "r²SCAN single point with electric field gradients (26 atoms, 108 k-points): 48 s on 4 vCPUs (Intel Xeon).", "Together these used 21 vCPU-minutes."]}}